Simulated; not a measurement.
{"material": "amorphous BeO on monolayer MoTe₂", "family": "amorphous insulators on monolayer channels", "design": {"channel": "MoTe2", "host": "Be", "guest": null, "share": 0.2, "nitrogen": 0}, "what": "one periodic stack of amorphous BeO and monolayer MoTe₂, with two interfaces", "formula": "Be104Mo12H8O108Te24", "method": "A stack is periodic, with one perfect trigonal prismatic sheet of 12 formula units between the two faces of a film of the insulator. The film was melted and quenched alone by the learned potential PET-MAD, with every mass set to 25 u, and four hydrogens on each face, which extra anions balance (two H₂O in an oxide). Restraints kept it within 21 Å, the anions apart, and each hydrogen on an anion near its face. That potential, with D3's dispersion, laid the sheet on the film and set the stack's height. Then r²SCAN+rVV10 relaxed its atoms for up to about eight steps at Γ, and r²SCAN at one other k-point lined up the sheet and the film's middle by the potentials at their atoms. The insulator's edges are medians over 6 cells of the glass alone, which PET-MAD quenched and r²SCAN relaxed. They are from PBE0 with 1/ε∞ of exact exchange, in one snapshot of PET-MAD's zero-point and 300 K vibrations. The sheet is cut from the 2H crystal, as r²SCAN+rVV10 relaxes that. Its edges are the free sheet's in HSE06, each moved as spin–orbit coupling moves r²SCAN's. The code is our DFT code, but for the crystal, the spin–orbit shifts and the glass's ε∞, which are VASP's.", "check_against_measurements": {"summary": "This method failed its check, against 20 barriers for holes by photoemission on MoS₂ and WS₂ of one or more layers. A change of insulator was 1.31 eV off (root mean square), where 0.5 was allowed and predicting no change gives 1.28. The values were 1.0 eV off, and the worst, one each of TiO₂ and ZnO, 2.5 eV. Three changes of channel on silica were 0.95 eV off, against 0.57. Six conduction edges by internal photoemission were from 0.4 eV too low to 1.4 eV too high. These figures are from before hydrogen was tethered to the anions in the melt. The channel's gap, which the barrier for electrons subtracts, is unchecked, as are the density, the permittivity and the bonds.", "properties": {}}, "caveats": ["The barriers rest on the dipoles of the film's faces, which the potential and the assumed amount of hydrogen set, and the standard errors leave that out. The potential feels no long-range field, and nothing keeps a film unpolarised. So a stack's barriers are for the film's middle, between faces whose own can differ by 2 eV. An insulator that is grown on a sheet may meet it quite differently, and its screening of the sheet's gap isn't included.", "A stack has a gap if r²SCAN gives it over 0.3 eV at its one k-point. The others are averaged in, and the mean is unsound if they are the majority.", "By our own rule, a cell is partly crystallised if its cations' strongest Bragg peak is over half a perfect crystal's. Glassy ones have 0.15 to 0.4 of it, and some lie between.", "The hybrid's gaps of these glasses can miss those of real films by about 2 eV either way. Silica's is 9.9 eV against a measured 8.9 (Afanas'ev and Stesmans, 2000).", "The quick quench leaves defects in some films, such as molecules of water, or silicon with under four anions."], "this_stack": {"electron_barrier_ev": 2.883, "hole_barrier_ev": 4.079, "r2scan_gap_at_one_k_point_ev": 1.484}, "mean_of_all_stacks": {"electron_barrier_ev": 3.506, "hole_barrier_ev": 3.456, "percent_with_a_gap": 100.0}, "partly_crystallised": false, "strongest_bragg_peak_of_the_cations": 0.102, "closest_pair_across_without_hydrogen": {"atoms": "Te–O", "angstrom": 3.12}, "hydrogens_on_no_anion": 0, "oxygens_with_two_or_more_hydrogens": 0, "quench_ps": 15.0, "structure_from_learned_potential": {"lattice_angstrom": [[12.271, 0.0, 0.0], [-6.135, 10.627, 0.0], [0.0, 0.0, 24.27]], "sites_fractional": [["Mo", 0.1773, 0.6625, 0.0648], ["Te", 0.8435, 0.3263, 0.991], ["Te", 0.8439, 0.3304, 0.1401], ["Mo", 0.3444, 0.9951, 0.0662], ["Te", 0.0098, 0.6616, 0.9903], ["Te", 0.0078, 0.6582, 0.1371], ["Mo", 0.1771, 0.1624, 0.0662], ["Te", 0.8442, 0.8291, 0.9908], ["Te", 0.8437, 0.8274, 0.1395], ["Mo", 0.3436, 0.4952, 0.0661], ["Te", 0.0086, 0.1617, 0.9928], ["Te", 0.0093, 0.1617, 0.1396], ["Mo", 0.5097, 0.8296, 0.0652], ["Te", 0.1769, 0.4945, 0.9918], ["Te", 0.1777, 0.4973, 0.1402], ["Mo", 0.511, 0.3291, 0.0669], ["Te", 0.1775, 0.9946, 0.9926], ["Te", 0.177, 0.9957, 0.139], ["Mo", 0.6781, 0.6624, 0.0648], ["Te", 0.3449, 0.3287, 0.9928], ["Te", 0.3435, 0.3287, 0.1405], ["Mo", 0.8421, 0.9938, 0.066], ["Te", 0.5096, 0.6616, 0.9917], ["Te", 0.5122, 0.6638, 0.1383], ["Mo", 0.6789, 0.1613, 0.0668], ["Te", 0.3438, 0.8297, 0.9908], ["Te", 0.3424, 0.8281, 0.1397], ["Mo", 0.842, 0.4934, 0.0639], ["Te", 0.5135, 0.1631, 0.994], ["Te", 0.5111, 0.1614, 0.1403], ["Mo", 0.0096, 0.8275, 0.0652], ["Te", 0.6749, 0.4936, 0.9908], ["Te", 0.6792, 0.4972, 0.1393], ["Mo", 0.0103, 0.3298, 0.0663], ["Te", 0.6771, 0.9953, 0.9913], ["Te", 0.6755, 0.993, 0.1405], ["O", 0.5397, 0.1775, 0.4318], ["Be", 0.5688, 0.3452, 0.4451], ["Be", 0.1211, 0.6946, 0.586], ["Be", 0.51, 0.1737, 0.82], ["O", 0.9804, 0.3422, 0.5259], ["O", 0.794, 0.937, 0.8337], ["O", 0.8076, 0.8777, 0.3877], ["O", 0.4478, 0.1468, 0.6739], ["Be", 0.5906, 0.238, 0.6634], ["O", 0.5336, 0.4357, 0.4118], ["O", 0.2442, 0.307, 0.7689], ["Be", 0.9491, 0.9319, 0.3749], ["O", 0.5058, 0.9827, 0.3694], ["Be", 0.2247, 0.8919, 0.6443], ["O", 0.181, 0.1401, 0.889], ["Be", 0.6503, 0.8805, 0.8181], ["Be", 0.1427, 0.1779, 0.6684], ["O", 0.724, 0.3951, 0.4261], ["O", 0.7374, 0.0304, 0.3387], ["O", 0.2794, 0.9906, 0.5931], ["O", 0.3254, 0.732, 0.7664], ["O", 0.3317, 0.4925, 0.4379], ["O", 0.7315, 0.2243, 0.3776], ["Be", 0.3608, 0.8298, 0.7087], ["O", 0.8065, 0.4219, 0.5498], ["Be", 0.6448, 0.3275, 0.5496], ["Be", 0.9285, 0.3217, 0.8207], ["O", 0.0772, 0.5933, 0.7793], ["O", 0.0541, 0.3582, 0.6174], ["Be", 0.4505, 0.4967, 0.4121], ["O", 0.7705, 0.0028, 0.4767], ["O", 0.8135, 0.2299, 0.5929], ["Be", 0.8909, 0.5003, 0.606], ["O", 0.7185, 0.7605, 0.4791], ["Be", 0.8811, 0.7136, 0.3569], ["Be", 0.8817, 0.5312, 0.5051], ["O", 0.2838, 0.1664, 0.3095], ["O", 0.8841, 0.4199, 0.6634], ["O", 0.0472, 0.2222, 0.706], ["O", 0.3691, 0.5376, 0.7136], ["Be", 0.7238, 0.8713, 0.44], ["O", 0.1105, 0.7936, 0.244], ["Be", 0.2687, 0.2754, 0.3362], ["O", 0.3971, 0.4278, 0.5447], ["O", 0.9754, 0.8253, 0.6918], ["O", 0.3403, 0.008, 0.4885], ["O", 0.4818, 0.4117, 0.7428], ["Be", 0.6191, 0.5487, 0.3676], ["O", 0.5887, 0.8372, 0.4111], ["Be", 0.6008, 0.2855, 0.2918], ["Be", 0.1942, 0.3715, 0.4199], ["Be", 0.0396, 0.0792, 0.5715], ["Be", 0.2176, 0.0844, 0.5811], ["Be", 0.7424, 0.1268, 0.7993], ["Be", 0.4118, 0.0327, 0.7136], ["Be", 0.4549, 0.5592, 0.6651], ["O", 0.9762, 0.0515, 0.3429], ["Be", 0.0341, 0.1929, 0.3498], ["O", 0.8537, 0.3918, 0.8127], ["Be", 0.5148, 0.9157, 0.5442], ["O", 0.8549, 0.1803, 0.8384], ["Be", 0.8248, 0.0001, 0.5327], ["O", 0.5184, 0.317, 0.2515], ["Be", 0.3498, 0.342, 0.6085], ["Be", 0.0992, 0.0538, 0.8362], ["Be", 0.4708, 0.0523, 0.4657], ["Be", 0.2659, 0.0458, 0.3358], ["O", 0.5903, 0.3196, 0.8097], ["O", 0.4301, 0.6016, 0.2647], ["O", 0.9357, 0.1105, 0.5641], ["Be", 0.0371, 0.4655, 0.651], ["Be", 0.2894, 0.6076, 0.7068], ["Be", 0.4599, 0.7782, 0.7925], ["O", 0.747, 0.0594, 0.7465], ["O", 0.6176, 0.5512, 0.8235], ["Be", 0.3586, 0.418, 0.7408], ["Be", 0.0962, 0.4605, 0.5636], ["Be", 0.6918, 0.0666, 0.4846], ["Be", 0.0379, 0.9684, 0.6812], ["Be", 0.1147, 0.7019, 0.4788], ["Be", 0.9786, 0.7262, 0.6568], ["Be", 0.1018, 0.2766, 0.7725], ["O", 0.5362, 0.9707, 0.4829], ["Be", 0.7886, 0.3757, 0.3639], ["O", 0.0457, 0.5493, 0.5937], ["Be", 0.2025, 0.6215, 0.311], ["Be", 0.3018, 0.0892, 0.4509], ["O", 0.9318, 0.664, 0.8284], ["O", 0.8296, 0.6122, 0.4836], ["Be", 0.092, 0.4841, 0.7594], ["O", 0.4124, 0.0484, 0.7831], ["Be", 0.18, 0.7096, 0.3808], ["Be", 0.3194, 0.1856, 0.8596], ["O", 0.1796, 0.8386, 0.81], ["O", 0.2344, 0.3113, 0.6451], ["O", 0.6797, 0.1709, 0.6716], ["O", 0.5029, 0.963, 0.7198], ["O", 0.651, 0.3837, 0.6761], ["O", 0.4025, 0.3335, 0.8481], ["O", 0.9485, 0.2497, 0.3385], ["Be", 0.8466, 0.8088, 0.7123], ["Be", 0.6608, 0.1417, 0.6017], ["Be", 0.2291, 0.173, 0.762], ["Be", 0.4188, 0.1416, 0.6105], ["Be", 0.1934, 0.7246, 0.7868], ["Be", 0.7086, 0.3107, 0.8077], ["O", 0.1843, 0.7688, 0.5327], ["O", 0.5598, 0.3478, 0.5108], ["Be", 0.0199, 0.7021, 0.2894], ["O", 0.6658, 0.6233, 0.5721], ["O", 0.1053, 0.7681, 0.631], ["O", 0.626, 0.5394, 0.3013], ["O", 0.8814, 0.652, 0.3018], ["Be", 0.007, 0.3931, 0.3441], ["O", 0.1699, 0.2771, 0.3724], ["Be", 0.8346, 0.3034, 0.5343], ["Be", 0.1309, 0.3475, 0.6676], ["Be", 0.7944, 0.4801, 0.6907], ["Be", 0.1279, 0.8782, 0.4016], ["O", 0.3545, 0.2194, 0.5847], ["Be", 0.8679, 0.8674, 0.8183], ["O", 0.2372, 0.0888, 0.8071], ["O", 0.7927, 0.7502, 0.7769], ["Be", 0.0112, 0.093, 0.7379], ["Be", 0.5279, 0.5161, 0.5773], ["O", 0.1321, 0.0813, 0.5289], ["O", 0.2261, 0.0198, 0.3981], ["Be", 0.8934, 0.0817, 0.8297], ["Be", 0.6412, 0.0392, 0.7025], ["O", 0.0836, 0.406, 0.4267], ["Be", 0.7025, 0.7495, 0.5413], ["O", 0.2879, 0.9067, 0.6989], ["Be", 0.1993, 0.1973, 0.4918], ["O", 0.1214, 0.6958, 0.3236], ["O", 0.4226, 0.1458, 0.877], ["Be", 0.6891, 0.9414, 0.6055], ["Be", 0.7871, 0.9851, 0.7106], ["Be", 0.4155, 0.297, 0.5228], ["Be", 0.3947, 0.281, 0.2827], ["Be", 0.2661, 0.9182, 0.5359], ["O", 0.9964, 0.8374, 0.3765], ["Be", 0.7477, 0.5302, 0.2982], ["Be", 0.6455, 0.6758, 0.7936], ["Be", 0.8069, 0.1701, 0.3497], ["O", 0.3034, 0.7295, 0.2704], ["Be", 0.4386, 0.0136, 0.3222], ["O", 0.7618, 0.6295, 0.394], ["O", 0.6215, 0.0065, 0.5813], ["O", 0.0919, 0.0551, 0.6251], ["O", 0.5191, 0.6036, 0.3672], ["Be", 0.3283, 0.6788, 0.5233], ["Be", 0.9506, 0.2441, 0.5793], ["O", 0.3714, 0.7217, 0.4639], ["O", 0.3, 0.9495, 0.3073], ["O", 0.1087, 0.4754, 0.2987], ["O", 0.5286, 0.1566, 0.3161], ["Be", 0.5196, 0.0074, 0.7862], ["O", 0.0259, 0.124, 0.8034], ["O", 0.7293, 0.3967, 0.309], ["O", 0.2376, 0.5328, 0.5365], ["O", 0.744, 0.8786, 0.5696], ["Be", 0.5789, 0.1361, 0.3728], ["Be", 0.8337, 0.6449, 0.7847], ["O", 0.5706, 0.7431, 0.7928], ["O", 0.5793, 0.2101, 0.5893], ["O", 0.1536, 0.7774, 0.4259], ["Be", 0.9317, 0.5462, 0.7937], ["O", 0.1381, 0.0863, 0.7179], ["Be", 0.0079, 0.4769, 0.428], ["Be", 0.2924, 0.4465, 0.5094], ["Be", 0.5954, 0.9311, 0.3514], ["O", 0.6357, 0.1539, 0.806], ["O", 0.7387, 0.2097, 0.4903], ["O", 0.1687, 0.3059, 0.4874], ["O", 0.9353, 0.4524, 0.3737], ["Be", 0.777, 0.5333, 0.4312], ["O", 0.0586, 0.3683, 0.7944], ["O", 0.5395, 0.91, 0.8213], ["Be", 0.0404, 0.8009, 0.8274], ["Be", 0.6455, 0.7729, 0.6569], ["O", 0.25, 0.6354, 0.3748], ["Be", 0.4869, 0.8453, 0.4446], ["O", 0.1411, 0.4889, 0.6985], ["Be", 0.8098, 0.2781, 0.6514], ["O", 0.5136, 0.6844, 0.6331], ["Be", 0.2685, 0.9791, 0.7953], ["O", 0.0028, 0.9068, 0.8357], ["O", 0.6809, 0.917, 0.6674], ["O", 0.7343, 0.7238, 0.6708], ["O", 0.008, 0.5599, 0.477], ["Be", 0.7499, 0.6438, 0.6246], ["Be", 0.2334, 0.8117, 0.2825], ["O", 0.4854, 0.4563, 0.6386], ["Be", 0.5424, 0.4091, 0.6889], ["Be", 0.06, 0.3355, 0.481], ["Be", 0.5253, 0.399, 0.8044], ["O", 0.8375, 0.5524, 0.7443], ["Be", 0.6951, 0.2536, 0.4388], ["Be", 0.8291, 0.9865, 0.3492], ["O", 0.3272, 0.2199, 0.4717], ["Be", 0.4861, 0.5311, 0.3038], ["O", 0.3777, 0.3886, 0.3059], ["O", 0.3321, 0.7208, 0.6657], ["O", 0.5404, 0.8097, 0.3131], ["Be", 0.7772, 0.69, 0.4564], ["Be", 0.4215, 0.7336, 0.6214], ["O", 0.419, 0.7854, 0.5637], ["O", 0.8993, 0.966, 0.7138], ["O", 0.8556, 0.603, 0.6323], ["Be", 0.425, 0.7254, 0.2794], ["Be", 0.5565, 0.7425, 0.3627], ["Be", 0.3145, 0.6122, 0.4228], ["H", 0.3565, 0.5354, 0.2473], ["H", 0.106, 0.8642, 0.2301], ["H", 0.1208, 0.4289, 0.2701], ["H", 0.56, 0.409, 0.2547], ["H", 0.3877, 0.0599, 0.8886], ["H", 0.6304, 0.5548, 0.8626], ["H", 0.3427, 0.3578, 0.8362], ["H", 0.1609, 0.1961, 0.908]]}, "structure_after_r2scan": {"lattice_angstrom": [[12.271, 0.0, 0.0], [-6.135, 10.627, 0.0], [0.0, 0.0, 24.27]], "sites_fractional": [["Mo", 0.2242, 0.6574, 0.0628], ["Te", 0.8813, 0.3223, 0.9869], ["Te", 0.8805, 0.3246, 0.1408], ["Mo", 0.3744, 0.982, 0.0634], ["Te", 0.0465, 0.655, 0.9923], ["Te", 0.0454, 0.6518, 0.132], ["Mo", 0.2206, 0.1571, 0.0634], ["Te", 0.8814, 0.8231, 0.9871], ["Te", 0.8808, 0.8204, 0.14], ["Mo", 0.372, 0.4827, 0.063], ["Te", 0.0413, 0.157, 0.9967], ["Te", 0.0449, 0.1565, 0.1345], ["Mo", 0.5481, 0.8338, 0.0627], ["Te", 0.2137, 0.4898, 0.9872], ["Te", 0.2162, 0.4929, 0.1396], ["Mo", 0.5475, 0.3318, 0.0639], ["Te", 0.214, 0.9894, 0.9885], ["Te", 0.2154, 0.992, 0.1379], ["Mo", 0.7247, 0.656, 0.0627], ["Te", 0.3807, 0.3234, 0.9885], ["Te", 0.3785, 0.324, 0.1384], ["Mo", 0.868, 0.9768, 0.0646], ["Te", 0.5487, 0.6576, 0.9924], ["Te", 0.5501, 0.6582, 0.1325], ["Mo", 0.7275, 0.1562, 0.0645], ["Te", 0.3813, 0.8247, 0.9866], ["Te", 0.3817, 0.8242, 0.1389], ["Mo", 0.869, 0.4775, 0.0624], ["Te", 0.5531, 0.1577, 0.9945], ["Te", 0.5499, 0.1567, 0.1342], ["Mo", 0.0467, 0.8301, 0.0634], ["Te", 0.7119, 0.4878, 0.9864], ["Te", 0.7143, 0.4897, 0.1392], ["Mo", 0.0468, 0.336, 0.0647], ["Te", 0.715, 0.9898, 0.9871], ["Te", 0.7125, 0.9874, 0.1408], ["O", 0.5324, 0.1786, 0.4332], ["Be", 0.561, 0.3461, 0.4459], ["Be", 0.1132, 0.6948, 0.5863], ["Be", 0.5072, 0.1785, 0.8221], ["O", 0.9733, 0.3414, 0.5267], ["O", 0.7923, 0.9404, 0.8346], ["O", 0.7984, 0.8776, 0.3866], ["O", 0.4425, 0.1499, 0.6755], ["Be", 0.5851, 0.2409, 0.6644], ["O", 0.5264, 0.436, 0.4122], ["O", 0.2394, 0.3081, 0.7682], ["Be", 0.9402, 0.9327, 0.3733], ["O", 0.4959, 0.9805, 0.373], ["Be", 0.2215, 0.8917, 0.6465], ["O", 0.1789, 0.1416, 0.8895], ["Be", 0.648, 0.8817, 0.8221], ["Be", 0.1356, 0.1772, 0.6687], ["O", 0.7189, 0.3962, 0.4275], ["O", 0.7277, 0.0307, 0.339], ["O", 0.2739, 0.9899, 0.5946], ["O", 0.3263, 0.7465, 0.7716], ["O", 0.3226, 0.4913, 0.4374], ["O", 0.7233, 0.2236, 0.3789], ["Be", 0.3568, 0.8314, 0.7128], ["O", 0.7995, 0.421, 0.5499], ["Be", 0.638, 0.3272, 0.5502], ["Be", 0.9263, 0.3251, 0.8217], ["O", 0.0766, 0.5981, 0.7809], ["O", 0.0465, 0.3574, 0.618], ["Be", 0.4423, 0.4966, 0.4117], ["O", 0.7643, 0.0039, 0.4766], ["O", 0.8063, 0.2287, 0.5936], ["Be", 0.8848, 0.5016, 0.6058], ["O", 0.7145, 0.7627, 0.4792], ["Be", 0.8718, 0.7138, 0.3556], ["Be", 0.8741, 0.5292, 0.5042], ["O", 0.2759, 0.1667, 0.3089], ["O", 0.879, 0.4213, 0.6636], ["O", 0.0402, 0.2215, 0.7063], ["O", 0.362, 0.5358, 0.7119], ["Be", 0.7166, 0.8717, 0.4399], ["O", 0.1023, 0.7966, 0.2438], ["Be", 0.2605, 0.2769, 0.3335], ["O", 0.3907, 0.4272, 0.5445], ["O", 0.9707, 0.8259, 0.6922], ["O", 0.3324, 0.0076, 0.4892], ["O", 0.4792, 0.417, 0.7433], ["Be", 0.6111, 0.5489, 0.3668], ["O", 0.5808, 0.8368, 0.4123], ["Be", 0.5921, 0.2823, 0.2929], ["Be", 0.1851, 0.3706, 0.4189], ["Be", 0.0319, 0.0763, 0.5717], ["Be", 0.211, 0.0831, 0.582], ["Be", 0.7406, 0.1299, 0.8005], ["Be", 0.4081, 0.0358, 0.7158], ["Be", 0.4514, 0.5592, 0.6645], ["O", 0.967, 0.0538, 0.3428], ["Be", 0.0256, 0.196, 0.3476], ["O", 0.8519, 0.3957, 0.813], ["Be", 0.5069, 0.9154, 0.5456], ["O", 0.8533, 0.1838, 0.8393], ["Be", 0.8179, 0.9997, 0.5327], ["O", 0.5105, 0.3094, 0.2512], ["Be", 0.3426, 0.3407, 0.6089], ["Be", 0.097, 0.0559, 0.8372], ["Be", 0.4638, 0.0527, 0.4669], ["Be", 0.2574, 0.0468, 0.3361], ["O", 0.5881, 0.3239, 0.8104], ["O", 0.4257, 0.6053, 0.263], ["O", 0.9295, 0.1101, 0.5642], ["Be", 0.0305, 0.466, 0.6511], ["Be", 0.281, 0.6004, 0.7023], ["Be", 0.4587, 0.7854, 0.7961], ["O", 0.7468, 0.0677, 0.7457], ["O", 0.6139, 0.5539, 0.8252], ["Be", 0.3539, 0.4192, 0.7411], ["Be", 0.0895, 0.4605, 0.5634], ["Be", 0.6849, 0.0667, 0.4841], ["Be", 0.0345, 0.9684, 0.6821], ["Be", 0.1042, 0.7011, 0.4783], ["Be", 0.975, 0.7257, 0.6582], ["Be", 0.0974, 0.2782, 0.7733], ["O", 0.5293, 0.971, 0.4845], ["Be", 0.7811, 0.3757, 0.3647], ["O", 0.0396, 0.5493, 0.5933], ["Be", 0.1928, 0.6229, 0.3098], ["Be", 0.2935, 0.0884, 0.4514], ["O", 0.9277, 0.6663, 0.8295], ["O", 0.8238, 0.6133, 0.4836], ["Be", 0.0889, 0.4882, 0.7604], ["O", 0.4099, 0.0516, 0.7858], ["Be", 0.1674, 0.7079, 0.3801], ["Be", 0.317, 0.1901, 0.861], ["O", 0.1758, 0.8423, 0.8135], ["O", 0.2267, 0.31, 0.6448], ["O", 0.6745, 0.1764, 0.6726], ["O", 0.501, 0.9689, 0.722], ["O", 0.647, 0.3867, 0.6765], ["O", 0.3982, 0.3368, 0.8475], ["O", 0.9386, 0.2509, 0.3347], ["Be", 0.8412, 0.8082, 0.713], ["Be", 0.6533, 0.1412, 0.6026], ["Be", 0.2258, 0.1745, 0.7623], ["Be", 0.4128, 0.1421, 0.6118], ["Be", 0.1922, 0.7305, 0.7902], ["Be", 0.7065, 0.3146, 0.8092], ["O", 0.1699, 0.7697, 0.5325], ["O", 0.5533, 0.3488, 0.5118], ["Be", 0.0103, 0.7029, 0.2875], ["O", 0.6603, 0.6236, 0.5719], ["O", 0.1034, 0.7659, 0.634], ["O", 0.6184, 0.5397, 0.3012], ["O", 0.8717, 0.6504, 0.3012], ["Be", 0.9935, 0.394, 0.3363], ["O", 0.162, 0.2798, 0.3699], ["Be", 0.8276, 0.3027, 0.5349], ["Be", 0.1225, 0.3445, 0.6676], ["Be", 0.7898, 0.4793, 0.6925], ["Be", 0.1186, 0.8787, 0.401], ["O", 0.3473, 0.2183, 0.5851], ["Be", 0.8647, 0.8701, 0.8183], ["O", 0.2351, 0.0922, 0.8074], ["O", 0.7885, 0.7515, 0.7777], ["Be", 0.0053, 0.0928, 0.7391], ["Be", 0.5229, 0.5143, 0.5767], ["O", 0.1246, 0.0772, 0.5291], ["O", 0.2168, 0.0209, 0.3988], ["Be", 0.892, 0.0851, 0.8316], ["Be", 0.6381, 0.0516, 0.7059], ["O", 0.0746, 0.4014, 0.4284], ["Be", 0.6964, 0.7501, 0.5414], ["O", 0.2848, 0.9096, 0.7012], ["Be", 0.1915, 0.1946, 0.4923], ["O", 0.1106, 0.696, 0.3229], ["O", 0.4221, 0.1533, 0.8789], ["Be", 0.6819, 0.94, 0.6074], ["Be", 0.7809, 0.9856, 0.7117], ["Be", 0.4084, 0.2969, 0.5233], ["Be", 0.3871, 0.2803, 0.281], ["Be", 0.2564, 0.9179, 0.5366], ["O", 0.9873, 0.8384, 0.3754], ["Be", 0.7383, 0.5284, 0.2972], ["Be", 0.6413, 0.6777, 0.7953], ["Be", 0.798, 0.1708, 0.3489], ["O", 0.2958, 0.7318, 0.2713], ["Be", 0.4285, 0.0102, 0.3249], ["O", 0.7541, 0.6301, 0.3939], ["O", 0.6117, 0.0041, 0.5843], ["O", 0.0853, 0.0544, 0.6256], ["O", 0.5102, 0.603, 0.3668], ["Be", 0.3227, 0.677, 0.5232], ["Be", 0.9441, 0.2434, 0.5797], ["O", 0.3619, 0.7214, 0.4634], ["O", 0.2906, 0.9484, 0.3096], ["O", 0.0983, 0.4788, 0.2936], ["O", 0.5196, 0.1533, 0.318], ["Be", 0.5175, 0.0116, 0.789], ["O", 0.0233, 0.127, 0.804], ["O", 0.7192, 0.395, 0.3109], ["O", 0.231, 0.5316, 0.5368], ["O", 0.7361, 0.8788, 0.5694], ["Be", 0.5705, 0.1352, 0.3745], ["Be", 0.8314, 0.648, 0.7853], ["O", 0.5666, 0.7459, 0.7954], ["O", 0.5716, 0.2093, 0.5897], ["O", 0.1426, 0.777, 0.4253], ["Be", 0.9305, 0.5504, 0.7952], ["O", 0.1335, 0.0873, 0.7182], ["Be", 0.0015, 0.4738, 0.4264], ["Be", 0.2847, 0.4442, 0.5095], ["Be", 0.5863, 0.9305, 0.353], ["O", 0.6348, 0.1588, 0.807], ["O", 0.731, 0.2092, 0.491], ["O", 0.1614, 0.303, 0.4884], ["O", 0.9288, 0.4513, 0.372], ["Be", 0.7686, 0.534, 0.4313], ["O", 0.0566, 0.372, 0.795], ["O", 0.5429, 0.9179, 0.8241], ["Be", 0.0364, 0.8036, 0.8294], ["Be", 0.6406, 0.7706, 0.6576], ["O", 0.2347, 0.6307, 0.375], ["Be", 0.4776, 0.8471, 0.4442], ["O", 0.1344, 0.4902, 0.6985], ["Be", 0.8057, 0.2795, 0.652], ["O", 0.5084, 0.6845, 0.6329], ["Be", 0.2658, 0.982, 0.7984], ["O", 0.9994, 0.9097, 0.8356], ["O", 0.6769, 0.9125, 0.6686], ["O", 0.7288, 0.7208, 0.6714], ["O", 0.0001, 0.5576, 0.4755], ["Be", 0.7459, 0.6439, 0.6242], ["Be", 0.2243, 0.8128, 0.2821], ["O", 0.4797, 0.4552, 0.6383], ["Be", 0.5385, 0.412, 0.6894], ["Be", 0.0521, 0.3317, 0.4821], ["Be", 0.5222, 0.4032, 0.8054], ["O", 0.8362, 0.557, 0.7443], ["Be", 0.688, 0.2543, 0.4398], ["Be", 0.8201, 0.9874, 0.3489], ["O", 0.3202, 0.2193, 0.4724], ["Be", 0.4792, 0.5314, 0.3011], ["O", 0.3701, 0.3888, 0.3031], ["O", 0.33, 0.7238, 0.6684], ["O", 0.5301, 0.8097, 0.3148], ["Be", 0.7719, 0.6913, 0.4561], ["Be", 0.4168, 0.7356, 0.6225], ["O", 0.4105, 0.7837, 0.5643], ["O", 0.8928, 0.9655, 0.7161], ["O", 0.8534, 0.6067, 0.6306], ["Be", 0.4175, 0.7269, 0.2789], ["Be", 0.5481, 0.742, 0.3635], ["Be", 0.3029, 0.6104, 0.4225], ["H", 0.3563, 0.5431, 0.2416], ["H", 0.0993, 0.8662, 0.2274], ["H", 0.1171, 0.4383, 0.2643], ["H", 0.5529, 0.4005, 0.2468], ["H", 0.3889, 0.0691, 0.8929], ["H", 0.6322, 0.5579, 0.864], ["H", 0.338, 0.3615, 0.8364], ["H", 0.1561, 0.1958, 0.9085]]}, "definitions": "The barrier for holes is the channel's valence edge less the insulator's, and that for electrons is the insulator's conduction edge less the channel's. By our own rule, the glass's valence edge passes over one filled level for every 20 anions, which in oxides usually puts it 0.2 to 0.7 eV under the highest, and with nitrogen can put it further. Its conduction edge passes over up to as many empty levels that are spread over fewer than ten atoms.", "run_times": ["r²SCAN and HSE06 on the channel in our DFT code, 2 runs (3 to 12 atoms): 17 to 235 s each on 16 vCPUs (AMD EPYC, Intel Xeon).", "melt, quench and vibrations of the glass with PET-MAD, 6 runs (152 atoms): 3,662 to 5,825 s each on 4 vCPUs (AMD EPYC).", "r²SCAN relaxation of the glass in our DFT code, 6 runs (152 atoms): 61 to 230 s each on 16 vCPUs (AMD EPYC, Intel Xeon).", "levels of the glass in our DFT code, once with HSE06 and twice with dielectric-dependent PBE0, 6 runs (152 atoms): 126 to 235 s each on 16 vCPUs (AMD EPYC, Intel Xeon).", "melt and quench of the film with PET-MAD, 16 runs (220 atoms): 1,526 to 5,645 s each on 4 vCPUs (AMD EPYC, Intel Xeon).", "relaxation of the sheet on the film with PET-MAD and D3, 16 runs (256 atoms): 835 to 1,435 s each on 4 vCPUs (AMD EPYC).", "r²SCAN+rVV10 relaxation of the stack in our DFT code, 16 runs (256 atoms): 81 to 168 s each on 16 vCPUs (AMD EPYC)."]}